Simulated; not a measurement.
{"formula": "HfRh", "space_group": "Immm", "property": "plasma frequency and Fermi velocity", "method": {"name": "r²SCAN", "program": "The DFT code and BoltzTraP2 26.3.1", "known_error": "In our tests on 28 metals, its plasma frequencies missed the measured ones by 13% in the median and were mostly too high, most of all in the magnets Fe and FeSn, at 1.7 and 2.6 times the measured."}, "notes": ["BoltzTraP2 interpolated the bands from 850 irreducible k-points. The sums over the Fermi surface are at 300 K, without spin–orbit coupling. The plasma frequency is Drude's, unscreened. All electrons are taken to have one mean free path λ, which isn't calculated. Correlations that make electrons heavier are left out."], "values": {"plasma_frequency_eV": 3.62, "rms_fermi_velocity_1e5_m_per_s": 4.62, "resistivity_times_mean_free_path_1e-16_ohm_m2": 18.7, "lowest_plasma_frequency_eV": 2.6, "highest_plasma_frequency_eV": 4.08, "resistivity_times_mean_free_path_along_best_axis_1e-16_ohm_m2": 14.3, "resistivity_times_mean_free_path_along_worst_axis_1e-16_ohm_m2": 34.9}, "structure": {"cell": {"a": 3.224, "b": 4.359, "c": 15.004}, "sites": [["Hf", "2a", 0, 0, 0], ["Hf", "4j", 0.5, 0, 0.3244], ["Rh", "2c", 0.5, 0.5, 0], ["Rh", "4j", 0.5, 0, 0.144]], "relaxed_in": "r²SCAN", "starting_structure": "a calculated one from the Alexandria database"}, "ground_state": {"method": "r²SCAN", "program": "dft", "energy_above_hull_meV_per_atom": 6, "magnetic_order": "none"}, "notes_on_the_results": {"notes": ["The plasma frequency is 4.08 eV along a, 3.99 along b and 2.60 along c, with a root mean square of 3.62. On their own k-mesh, these sums have 0.41 states per eV and atom at the Fermi level.", "The resistivity times λ is 14.3 × 10⁻¹⁶ Ω m² along a, 16.1 along b and 34.9 along c, with a harmonic mean of 18.7.", "The remaining notes are on the crystal's structure and ground state.", "The crystal lies 6 meV per atom above another structure of this formula, one built by analogy with a form of ZrRh, in space group Cmcm."]}, "run_times": {"this_property": ["r²SCAN single point with band energies (6 atoms, 405 k-points, bands at 128 k-points): 14 s on 4 vCPUs (AMD EPYC).", "r²SCAN single point with band energies, 4 runs (6 atoms, 405 k-points): from 8 s (bands at 312 k-points) to 14 s (bands at 320 k-points) on 16 vCPUs, summing to 45 s.", "BoltzTraP2, band interpolation and Boltzmann transport, 3 runs (6 atoms, 6 bands): from 4 s (128 irreducible k-points) to 6 s (850 irreducible k-points) on 4 vCPUs (Intel Xeon), summing to 14 s.", "Together these used 14 vCPU-minutes."]}}